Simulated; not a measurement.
{"formula": "C12H14CoN4O6", "space_group": "P-1", "property": "refractive index and optical absorption", "method": {"name": "r²SCAN+rVV10 by independent particles, moved to HSE06's gap, without excitons, local fields, phonons or spin–orbit coupling", "program": "dft", "known_error": "We have no test on magnets, and in our tests on 54 other crystals with direct gaps over 1.2 eV, it missed the refractive index measured below the gap by 3% on average."}, "notes": ["The onsets share the error of HSE06's gap. In our tests on 44 magnetic insulators of 3d metals, HSE06 missed the measured gap, mostly an edge of absorption, by 0.7 eV on average, and was usually too wide.", "Coordinates of k are in the reciprocal axes of the conventional cell.", "The remaining notes are on the crystal's structure and ground state.", "Without a U, the gap in r²SCAN+rVV10 of a compound with moments on an open d shell can be several times too narrow.", "r²SCAN+rVV10 can choose the wrong magnetic order, or give one to a crystal that really has none."], "caution": "Some of these results are doubtful; see the notes after them.", "values": {"refractive_index_at_long_wavelengths": 1.73, "electronic_permittivity": 3.0, "refractive_index_at_589_nm": 1.78, "refractive_index_at_589_nm_by_polarisation": {"at 50° from a": 1.49, "at 32° from b": 1.88, "at 41° from c": 1.93}, "birefringence_at_long_wavelengths": 0.389, "birefringence_at_589_nm": 0.44, "abbe_number": 19, "onset_of_direct_absorption_at_1_per_μm_eV": 3.19, "onset_above_band_gap_eV": 0.03, "onset_of_direct_absorption_at_10_per_μm_eV": 3.69, "direct_absorption_at_589_nm_per_μm": 0, "efficiency_of_an_ideal_solar_cell_0.5_μm_thick_by_direct_absorption_percent": 2.7}, "structure": {"cell": {"a": 4.995, "b": 6.274, "c": 12.12, "alpha": 104.42, "beta": 90.32, "gamma": 112.39}, "sites": [["Co", "1a", 0, 0, 0], ["C", "2i", 0.007, 0.1114, 0.7834], ["C", "2i", 0.0474, 0.1109, 0.6702], ["C", "2i", 0.1484, 0.7519, 0.1442], ["C", "2i", 0.2216, 0.8437, 0.7691], ["C", "2i", 0.2596, 0.8428, 0.6548], ["C", "2i", 0.3939, 0.6882, 0.5837], ["O", "2i", 0.1708, 0.7733, 0.0422], ["O", "2i", 0.2485, 0.6339, 0.1874], ["O", "2i", 0.3916, 0.2907, 0.0712], ["N", "2i", 0.0973, 0.9775, 0.8326], ["N", "2i", 0.1728, 0.978, 0.6058], ["H", "2i", 0.03, 0.7835, 0.3699], ["H", "2i", 0.2971, 0.7384, 0.8098], ["H", "2i", 0.2246, 0.5258, 0.5285], ["H", "2i", 0.3659, 0.4415, 0.1072], ["H", "2i", 0.5354, 0.7824, 0.5279], ["H", "2i", 0.4838, 0.3683, 0.3629], ["H", "2i", 0.5587, 0.3134, 0.0267]], "relaxed_in": "r²SCAN+rVV10", "starting_structure": "a measured one from the Crystallography Open Database"}, "ground_state": {"method": "r²SCAN+rVV10", "program": "dft", "energy_above_hull_meV_per_atom": 177, "magnetic_order": "ferromagnetic", "kind_of_order_is_decided_in_this_method": false}, "notes_on_the_results": {"notes": ["Every transition is moved up by 1.69 eV, which makes the least direct gap 3.18 eV, as in HSE06. That is also its band gap, to within 0.02 eV.", "The transition across r²SCAN+rVV10's least direct gap, at the zone-boundary point k = (0.5, −0.5, 0), is weak: its Kane energy 2|p|²/m is 0.17 eV, as a mean over polarisations. The first transition at that point whose mean Kane energy is 1 eV or more lies 2.18 eV higher.", "Some polarisation reaches 1 per μm at 3.18 eV, and each has done so by 4.10 eV. But they don't all reach it at once until 4.97 eV.", "Up to 10 eV, the mean ε₂, smoothed by 0.1 eV, has 5 peaks, of which the lowest in energy and the most prominent are 0.81 at 3.6 eV, 3.5 at 5.8 eV, 2.8 at 6.7 eV and 2.0 at 8.4 eV.", "Sunlight (AM1.5G) offers 1.2 mA/cm² above the band gap of 3.17 eV, of which a film 500 nm thick on a mirror, with no reflection at its front, absorbs 1.0. With only the radiative loss of a perfect absorber with that gap, a film's efficiency would be 2.7%. That is as uncertain as the absorption near the edge.", "The shift exceeds the gap that it corrects, so the strength of the absorption near the edge is uncertain. Where that absorption is strong, the index is uncertain too, even at long wavelengths. In a magnet one shift for all transitions is crude, and those within an ion's own shell, which colour many such crystals, are missing.", "The remaining notes are on the crystal's structure and ground state.", "Its volume ends 8% smaller than in the measured structure from which it began. The calculation leaves out thermal and zero-point expansion.", "The magnetic order is undecided, since the lowest states are too close to rank with confidence.", "With one of its ions in another spin state, the crystal lies about as low, and the real one may be in that state."]}, "run_times": {"this_property": ["HSE06 single point with band energies (37 atoms, 30 k-points, bands at 6 k-points, spin-polarised): 94 s on 16 vCPUs (AMD EPYC).", "r²SCAN+rVV10 single point with independent-particle optics (37 atoms, 144 k-points, 160 bands, k·p interpolation between the k-points, spin-polarised): 2.0 min on 16 vCPUs (AMD EPYC).", "r²SCAN+rVV10 single point with independent-particle optics (37 atoms, 144 k-points, 1 k-point for the optics, 49 empty bands, spin-polarised): 2.5 min on 16 vCPUs (AMD EPYC).", "Together these used 98 vCPU-minutes."]}}